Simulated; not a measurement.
{"subject": "Diffusion of Nb in place of Ti, with one Ti vacancy, along the (131) twin boundary of TiSi2 (C54)", "series": ["Vacancies, alone or with a guest, diffusing along the (131) twin boundary of TiSi2 (C54), in which the moving element changes", "Diffusion of Nb in place of Ti, with one Ti vacancy, along grain boundaries of TiSi2 (C54), in which the boundary changes"], "method": "Plane-wave PAW r²SCAN, at a cutoff of 360 eV, with no spin–orbit coupling, zero-point energy, tunnelling or entropy. The periodic cell has 144 sites and one defect, 8.3 Å from its images. Its size is fixed, as are the atoms at its second boundary, 13.7 Å away. The perfect crystal's cell has 96 sites, and meshes that are about as dense. A learned potential proposed the defect's forms and the hops between them, some of several atoms at once, within about 4.5 Å of the boundary. An optimiser of ours then relaxed on r²SCAN's forces the forms that might be lowest, and the forms and saddles of the lowest routes, aiming at 0.03 eV/Å, on 5 k-points and with a Gaussian smearing of 0.25 eV. Those runs had no spin. It passed by those of the host's hops that the potential, corrected by the case's DFT results, put about 0.3 eV or more under their route's top. For some lesser hop it found only a path that stays under the route's top, and no saddle. Hops in which atoms pass from site to site in a ring round the cell, or that take an antisite about half its width from the rest of the defect, were left out. Each relaxed hop was traced from end to end, in steps that move no atom by more than about 1 Å, so a short one may have no points but its ends and its top. No frequencies were calculated. Each energy is a single point on 27 k-points, with a search for lower electronic states, extrapolated from a smearing of 0.15 eV. There the program solves a few k-points and interpolates to the rest, and the search's trials take a coarser mesh. The other methods are such single points on r²SCAN's deciding structures, on 27 k-points, scaled to their own volume of TiSi2: PBEsol (330 eV, lengths × 0.996) and RPBE (330 eV, lengths × 1.0114). Lengths, charges and moments are r²SCAN's. A route is a chain of hops that carries Nb on without end, at least partly along the named direction, and its migration barrier is its highest point over that defect's lowest form. A guest and its vacancy or extra atom travel together, within about half the cell's width, so routes on which they part are left out. Of the host's atoms only Ti was sent from site to site, so forms and routes with antisites weren't sought, though any that turned up count. They could raise or lower the barrier. Each migration barrier counts from the lowest state in its own cell, so where the boundary binds the mover it can have a higher one than the crystal and still carry more.", "known_errors": "In random cases without a gap, a second search, twice as hard and on another potential, changed the easiest direction's value by 0.03 eV on average (2% of the mean value), and by over 0.1 eV in 4 of 32, and the other direction's by 0.02 eV on average (1% of the mean value), and by over 0.1 eV in 3 of 32. In tests, mostly of metals' grain boundaries, a new search in a cell of about twice the area changed the easiest direction's value by 0.15 eV on average (8% of the mean value), and by over 0.1 eV in 7 of 12, and the other direction's by 0.13 eV on average (6% of the mean value), and by over 0.1 eV in 3 of 11. One ordered boundary or interface at 0 K isn't a real one, which is more disordered and has many routes. ", "lab_check": "Too few measurements could be compared to pass or fail our migration barriers in conducting compounds. The mean error of r²SCAN was 1.56 eV for 3 loosely measured activation energies of guests in films of TiN (205% of their size, with all of ours too high). Such measurements disagree widely, and a film may have open gaps between its grains.", "clean_boundary": {"method": "r²SCAN", "crystal": "C54", "disorientation_deg": 66.71, "energy_J_m2": 0.543, "excess_volume_A": -0.03, "work_of_separation_J_m2": 3.09, "roomiest_hole_radius_A": 1.89, "roomiest_hole_radius_in_the_bulk_A": 1.74, "repeat_in_coincidence_cells": 1, "found_by": "A search of 1,175 trials on interatomic potentials, ranked by the learned PET-MAD, varied the grains' slide, the boundary's number of atoms and its repeat, at the crystal's composition. r²SCAN relaxed the lowest candidates, and this is the lowest of those that ended soundly, or the simplest that ties with it."}, "doubts": ["At the boundary a lone Ti vacancy's lowest route passes through antisites in r²SCAN. Those weren't sought systematically beside the guest, so the guest's barrier may be too high, and its values don't compare with that vacancy's.", "Some of these results are doubtful; see the notes after them."], "in_the_perfect_crystal": [{"defect": "Nb in place of Ti, with one Ti vacancy", "searched": {"PET-MAD": {"starts": 30, "forms": 19, "paths": 95}, "r²SCAN": {"forms": 8, "paths": 1, "further_tops_looked_at": 4}}, "forms": [{"form": "A", "Nb": {"neighbours_A": {"Si": [2.57, 2.58, 2.59, 2.65, 2.73, 2.75, 2.76, 2.77, 2.78, 2.8], "Ti": [3.17, 3.18, 3.19, 3.2]}, "next_atom_beyond_those_A": 4.17, "Voronoi_volume_A3": 14.5, "from_the_nearest_Ti_site_A": 0.02, "Bader_charge_e": 0.85}, "emptiest_Ti_site_before_it_was_emptied": {"neighbours_A": {"Si": [2.55, 2.55, 2.55, 2.55, 2.74, 2.74, 2.74, 2.74, 2.78, 2.78], "Ti": [3.19, 3.19, 3.19, 3.19]}, "next_atom_beyond_those_A": 4.18, "Voronoi_volume_A3": 14.0}, "nearest_atom_to_that_site_now_A": 2.39, "Nb_to_that_A": 4.87, "over_the_lowest_form_eV": {"r²SCAN": 0.0}}, {"form": "B", "Nb": {"neighbours_A": {"Si": [2.57, 2.58, 2.58, 2.59, 2.75, 2.75, 2.76, 2.76, 2.79, 2.83], "Ti": [3.18, 3.19, 3.2, 3.21]}, "next_atom_beyond_those_A": 4.17, "Voronoi_volume_A3": 14.4, "from_the_nearest_Ti_site_A": 0.01, "Bader_charge_e": 0.85}, "emptiest_Ti_site_before_it_was_emptied": {"neighbours_A": {"Si": [2.55, 2.55, 2.55, 2.55, 2.74, 2.74, 2.74, 2.74, 2.78, 2.78], "Ti": [3.19, 3.19, 3.19, 3.19]}, "next_atom_beyond_those_A": 4.18, "Voronoi_volume_A3": 14.0}, "nearest_atom_to_that_site_now_A": 2.41, "Nb_to_that_A": 6.65, "over_the_lowest_form_eV": {"r²SCAN": 0.03}}, {"form": "C", "Nb": {"neighbours_A": {"Si": [2.56, 2.58, 2.58, 2.6, 2.74, 2.75, 2.75, 2.75, 2.75, 2.79], "Ti": [3.15, 3.17, 3.19]}, "next_atom_beyond_those_A": 4.16, "Voronoi_volume_A3": 14.4, "from_the_nearest_Ti_site_A": 0.04, "Bader_charge_e": 0.84}, "emptiest_Ti_site_before_it_was_emptied": {"neighbours_A": {"Si": [2.55, 2.55, 2.55, 2.55, 2.74, 2.74, 2.74, 2.74, 2.78, 2.78], "Ti": [3.19, 3.19, 3.19, 3.19]}, "next_atom_beyond_those_A": 4.18, "Voronoi_volume_A3": 14.0}, "nearest_atom_to_that_site_now_A": 2.41, "Nb_to_that_A": 3.23, "over_the_lowest_form_eV": {"r²SCAN": 0.03}}, {"form": "D", "Nb": {"neighbours_A": {"Si": [2.57, 2.58, 2.59, 2.59, 2.74, 2.78, 2.78, 2.78, 2.82, 2.83], "Ti": [3.17, 3.18, 3.19, 3.24]}, "next_atom_beyond_those_A": 4.15, "Voronoi_volume_A3": 14.6, "from_the_nearest_Ti_site_A": 0.04, "Bader_charge_e": 0.86}, "emptiest_Ti_site_before_it_was_emptied": {"neighbours_A": {"Si": [2.55, 2.55, 2.55, 2.55, 2.74, 2.74, 2.74, 2.74, 2.78, 2.78], "Ti": [3.19, 3.19, 3.19, 3.19]}, "next_atom_beyond_those_A": 4.18, "Voronoi_volume_A3": 14.0}, "nearest_atom_to_that_site_now_A": 2.42, "Nb_to_that_A": 4.61, "over_the_lowest_form_eV": {"r²SCAN": 0.1}}], "main_hops": [{"hop": 1, "between_forms": ["C", "C"], "atoms_that_move_A": [["Nb", 3.27]], "Nb_at_the_top": {"neighbours_A": {"Si": [2.44, 2.44, 2.5, 2.5]}, "next_atom_beyond_those_A": 3.06, "Voronoi_volume_A3": 18.2, "Bader_charge_e": 0.8, "moment_muB": 0.43}, "top_over_its_two_ends_eV": {"r²SCAN": [4.76, 4.76]}, "top_over_the_lowest_form_eV": {"r²SCAN": 4.8}}], "lowest_route_in_any_direction": {"hops_in_a_repeat": 8, "repeat_A": 4.75, "highest_hop": 1, "migration_barrier_eV": {"r²SCAN": 4.8, "PBEsol": 4.76, "RPBE": 4.49}}}], "at_the_boundary": [{"defect": "Nb in place of Ti, with one Ti vacancy", "searched": {"PET-MAD": {"starts": 128, "forms": 201, "paths": 721}, "r²SCAN": {"forms": 55, "paths": 22, "further_tops_looked_at": 4}}, "forms": [{"form": "A", "Nb": {"height_A": 4.16, "neighbours_A": {"Si": [2.57, 2.58, 2.58, 2.64, 2.73, 2.74, 2.77, 2.79, 2.81, 2.9], "Ti": [3.17, 3.17, 3.17, 3.19]}, "next_atom_beyond_those_A": 4.08, "Voronoi_volume_A3": 14.6, "from_the_nearest_Ti_site_A": 0.03, "Bader_charge_e": 0.85}, "emptiest_Ti_site_before_it_was_emptied": {"height_A": 1.81, "neighbours_A": {"Si": [2.49, 2.51, 2.57, 2.64, 2.7, 2.71, 2.73, 2.81, 2.83, 2.84]}, "next_atom_beyond_those_A": 3.13, "Voronoi_volume_A3": 14.3}, "nearest_atom_to_that_site_now_A": 2.21, "Nb_to_that_A": 4.85, "over_the_lowest_form_eV": {"r²SCAN": 0.0}}, {"form": "B", "Nb": {"height_A": 2.58, "neighbours_A": {"Si": [2.55, 2.58, 2.6, 2.61, 2.7, 2.74, 2.76, 2.78, 2.83, 2.88], "Ti": [3.13, 3.19, 3.21, 3.26]}, "next_atom_beyond_those_A": 4.09, "Voronoi_volume_A3": 14.5, "from_the_nearest_Ti_site_A": 0.05, "Bader_charge_e": 0.85}, "emptiest_Ti_site_before_it_was_emptied": {"height_A": 1.81, "neighbours_A": {"Si": [2.49, 2.51, 2.57, 2.64, 2.7, 2.71, 2.73, 2.81, 2.83, 2.84]}, "next_atom_beyond_those_A": 3.13, "Voronoi_volume_A3": 14.3}, "nearest_atom_to_that_site_now_A": 2.2, "Nb_to_that_A": 4.39, "over_the_lowest_form_eV": {"r²SCAN": 0.06}}, {"form": "C", "Nb": {"height_A": 2.64, "neighbours_A": {"Si": [2.56, 2.58, 2.59, 2.6, 2.72, 2.74, 2.76, 2.77, 2.8, 2.85], "Ti": [3.15, 3.21, 3.21, 3.22]}, "next_atom_beyond_those_A": 4.11, "Voronoi_volume_A3": 14.4, "from_the_nearest_Ti_site_A": 0.02, "Bader_charge_e": 0.85}, "emptiest_Ti_site_before_it_was_emptied": {"height_A": 1.81, "neighbours_A": {"Si": [2.49, 2.51, 2.57, 2.64, 2.7, 2.71, 2.73, 2.81, 2.83, 2.84]}, "next_atom_beyond_those_A": 3.13, "Voronoi_volume_A3": 14.3}, "nearest_atom_to_that_site_now_A": 2.2, "Nb_to_that_A": 6.51, "over_the_lowest_form_eV": {"r²SCAN": 0.08}}, {"form": "D", "Nb": {"height_A": 1.33, "neighbours_A": {"Si": [2.55, 2.56, 2.57, 2.57, 2.59, 2.65, 2.72, 2.74, 2.76], "Ti": [3.12, 3.14, 3.16, 3.21]}, "next_atom_beyond_those_A": 4.08, "Voronoi_volume_A3": 14.3, "from_the_nearest_Ti_site_A": 0.04, "Bader_charge_e": 0.79}, "emptiest_Ti_site_before_it_was_emptied": {"height_A": 1.81, "neighbours_A": {"Si": [2.49, 2.51, 2.57, 2.64, 2.7, 2.71, 2.73, 2.81, 2.83, 2.84]}, "next_atom_beyond_those_A": 3.13, "Voronoi_volume_A3": 14.3}, "nearest_atom_to_that_site_now_A": 2.22, "Nb_to_that_A": 3.16, "over_the_lowest_form_eV": {"r²SCAN": 0.08}}, {"form": "E", "Nb": {"height_A": 0.95, "neighbours_A": {"Si": [2.55, 2.59, 2.6, 2.61, 2.66, 2.68, 2.72, 2.76, 2.79]}, "next_atom_beyond_those_A": 3.12, "Voronoi_volume_A3": 14.6, "from_the_nearest_Ti_site_A": 0.04, "Bader_charge_e": 0.83}, "emptiest_Ti_site_before_it_was_emptied": {"height_A": 1.81, "neighbours_A": {"Si": [2.49, 2.51, 2.57, 2.64, 2.7, 2.71, 2.73, 2.81, 2.83, 2.84]}, "next_atom_beyond_those_A": 3.13, "Voronoi_volume_A3": 14.3}, "nearest_atom_to_that_site_now_A": 2.23, "Nb_to_that_A": 3.73, "over_the_lowest_form_eV": {"r²SCAN": 0.16}}, {"form": "F", "Nb": {"height_A": 1.72, "neighbours_A": {"Si": [2.51, 2.52, 2.63, 2.63, 2.69, 2.72, 2.73, 2.77, 2.87, 2.93]}, "next_atom_beyond_those_A": 3.2, "Voronoi_volume_A3": 14.7, "from_the_nearest_Ti_site_A": 0.1, "Bader_charge_e": 0.88}, "emptiest_Ti_site_before_it_was_emptied": {"height_A": 1.34, "neighbours_A": {"Si": [2.5, 2.54, 2.55, 2.56, 2.6, 2.63, 2.69, 2.72, 2.78], "Ti": [3.11, 3.13, 3.16, 3.18, 3.25]}, "next_atom_beyond_those_A": 4.08, "Voronoi_volume_A3": 14.0}, "nearest_atom_to_that_site_now_A": 2.37, "Nb_to_that_A": 3.14, "over_the_lowest_form_eV": {"r²SCAN": 0.89}}, {"form": "G", "Nb": {"height_A": 0.38, "neighbours_A": {"Si": [2.58, 2.59, 2.62, 2.63, 2.67, 2.67, 2.68, 2.72, 2.76, 2.76], "Ti": [3.14, 3.22, 3.28]}, "next_atom_beyond_those_A": 4.14, "Voronoi_volume_A3": 14.4, "from_the_nearest_Ti_site_A": 0.05, "Bader_charge_e": 0.84}, "emptiest_Ti_site_before_it_was_emptied": {"height_A": 3.23, "neighbours_A": {"Si": [2.54, 2.54, 2.55, 2.56, 2.63, 2.71, 2.75, 2.75, 2.79, 2.81], "Ti": [3.14, 3.21, 3.22, 3.22]}, "next_atom_beyond_those_A": 4.11, "Voronoi_volume_A3": 14.0}, "nearest_atom_to_that_site_now_A": 2.34, "Nb_to_that_A": 3.16, "over_the_lowest_form_eV": {"r²SCAN": 1.08}}, {"form": "H", "Nb": {"height_A": 0.86, "neighbours_A": {"Si": [2.53, 2.6, 2.61, 2.64, 2.67, 2.74, 2.76, 2.82, 2.84, 3.3], "Ti": [3.08, 3.2, 3.21, 3.24]}, "next_atom_beyond_those_A": 3.64, "Voronoi_volume_A3": 15.0, "from_the_nearest_Ti_site_A": 0.12, "Bader_charge_e": 0.84}, "emptiest_Ti_site_before_it_was_emptied": {"height_A": 3.57, "neighbours_A": {"Si": [2.54, 2.55, 2.55, 2.57, 2.62, 2.68, 2.73, 2.76, 2.77, 2.79], "Ti": [3.19, 3.19, 3.22, 3.27]}, "next_atom_beyond_those_A": 4.13, "Voronoi_volume_A3": 13.9}, "nearest_atom_to_that_site_now_A": 2.31, "Nb_to_that_A": 4.96, "over_the_lowest_form_eV": {"r²SCAN": 1.1}}, {"form": "I", "Nb": {"height_A": 3.26, "neighbours_A": {"Si": [2.57, 2.58, 2.59, 2.61, 2.65, 2.7, 2.71, 2.76, 2.77, 2.8], "Ti": [3.19, 3.19, 3.21]}, "next_atom_beyond_those_A": 4.1, "Voronoi_volume_A3": 14.3, "from_the_nearest_Ti_site_A": 0.08, "Bader_charge_e": 0.84}, "emptiest_Ti_site_before_it_was_emptied": {"height_A": 0.41, "neighbours_A": {"Si": [2.55, 2.56, 2.6, 2.62, 2.62, 2.66, 2.67, 2.7, 2.74, 2.78], "Ti": [3.14, 3.16, 3.25, 3.25]}, "next_atom_beyond_those_A": 4.14, "Voronoi_volume_A3": 14.0}, "nearest_atom_to_that_site_now_A": 2.33, "Nb_to_that_A": 3.13, "over_the_lowest_form_eV": {"r²SCAN": 1.17}}], "main_hops": [{"hop": 1, "between_forms": ["D", "F"], "atoms_that_move_A": [["Nb", 3.17]], "Nb_at_the_top": {"height_A": 1.71, "neighbours_A": {"Si": [2.45, 2.5, 2.53, 2.56, 2.75, 3.0, 3.0]}, "next_atom_beyond_those_A": 3.1, "Voronoi_volume_A3": 17.7, "Bader_charge_e": 0.85}, "top_over_its_two_ends_eV": {"r²SCAN": [4.25, 3.44]}, "top_over_the_lowest_form_eV": {"r²SCAN": 4.34}}, {"hop": 2, "between_forms": ["E", "H"], "atoms_that_move_A": [["Ti", 3.28]], "Ti_at_the_top": {"height_A": 2.73, "neighbours_A": {"Si": [2.38, 2.41, 2.44, 2.44]}, "next_atom_beyond_those_A": 3.06, "Voronoi_volume_A3": 17.9, "Bader_charge_e": 1.19}, "top_over_its_two_ends_eV": {"r²SCAN": [4.38, 3.44]}, "top_over_the_lowest_form_eV": {"r²SCAN": 4.54}}, {"hop": 3, "between_forms": ["G", "I"], "atoms_that_move_A": [["Nb", 3.15]], "Nb_at_the_top": {"height_A": 2.0, "neighbours_A": {"Si": [2.41, 2.51, 2.58, 2.6, 2.75, 2.82, 2.86], "Ti": [2.95]}, "next_atom_beyond_those_A": 3.42, "Voronoi_volume_A3": 17.2, "Bader_charge_e": 0.87}, "top_over_its_two_ends_eV": {"r²SCAN": [3.92, 3.84]}, "top_over_the_lowest_form_eV": {"r²SCAN": 5.01}}], "lowest_route_along_[10-1]": {"hops_in_a_repeat": 12, "repeat_A": {"[10-1]": 4.88, "normal to [10-1]": 0.0}, "highest_hop": 2, "migration_barrier_eV": {"r²SCAN": 4.54, "PBEsol": 4.48, "RPBE": 4.12}}, "lowest_route_along_the_normal_to_[10-1]": {"hops_in_a_repeat": 30, "repeat_A": {"[10-1]": 6.26, "normal to [10-1]": 7.48}, "highest_hop": 3, "migration_barrier_eV": {"r²SCAN": 5.01, "PBEsol": 4.95, "RPBE": 4.64}}}], "result": {"in the perfect crystal": {"migration_barrier_eV": {"r²SCAN": 4.8, "PBEsol": 4.76, "RPBE": 4.49}}, "along [10-1]": {"migration_barrier_eV": {"r²SCAN": 4.54, "PBEsol": 4.48, "RPBE": 4.12}}, "along the normal to [10-1]": {"migration_barrier_eV": {"r²SCAN": 5.01, "PBEsol": 4.95, "RPBE": 4.64}}, "segregation_energy_eV_negative_if_bound": {"r²SCAN": -1.13, "PBEsol": -1.08, "RPBE": -1.03}, "easiest_top_over_the_lowest_state_in_the_perfect_crystal_eV": {"r²SCAN": 3.41, "PBEsol": 3.4, "RPBE": 3.09}, "easiest_direction_less_the_perfect_crystal_eV": {"r²SCAN": -0.26, "PBEsol": -0.28, "RPBE": -0.37}, "agreement": "The methods agree on the sign. In r²SCAN, PBEsol and RPBE the migration barrier is lower along the boundary. They span 0.11 eV, or 30% of the largest.", "with_the_segregation_energy_counted": {"about": "That difference plus the segregation energy is the change in the activation energy of the flux that this defect carries, while it's dilute and in equilibrium with the perfect crystal. A strongly bound one soon fills its sites, and then gains less. Another defect may carry more.", "easiest_direction_less_the_perfect_crystal_eV": {"r²SCAN": -1.39, "PBEsol": -1.36, "RPBE": -1.4}, "agreement": "The methods agree on the sign. In r²SCAN, PBEsol and RPBE that flux has a lower activation energy along the boundary. They span 0.04 eV, or 3% of the largest."}, "log10_rates": {"about": "The common logarithm of (kT/h) exp(−E/kT), per second, with that migration barrier as E. The prefactor is assumed, and entropies and correlation are left out, so it may be off by a few powers of ten. It's for a defect that is already there.", "at_100_C": {"easiest direction": {"r²SCAN": -48.4, "PBEsol": -47.6, "RPBE": -42.8, "spread": 5.6}, "perfect crystal": {"r²SCAN": -51.9, "PBEsol": -51.4, "RPBE": -47.8, "spread": 4.1}}, "at_400_C": {"easiest direction": {"r²SCAN": -20.8, "PBEsol": -20.4, "RPBE": -17.7, "spread": 3.1}, "perfect crystal": {"r²SCAN": -22.8, "PBEsol": -22.5, "RPBE": -20.5, "spread": 2.3}}}}, "structures": {"of": "Nb in place of Ti, with one Ti vacancy, at the boundary, relaxed in r²SCAN", "cell_A": [[6.2638, 7.4844, 0.0], [-3.5063, 7.4844, 0.0], [0.0, 0.0, 27.4326]], "boundary_at_z_A": 13.72, "symbols": "Si Si Si Si Si Si Si Si Si Si Si Si Si Si Si Si Ti Ti Ti Ti Ti Ti Ti Ti Si Si Si Si Si Si Si Si Si Si Si Si Si Si Si Si Si Si Si Si Si Si Si Si Si Si Si Si Si Si Si Si Si Si Si Si Si Si Si Si Si Si Si Si Si Si Si Si Si Si Si Si Si Si Si Si Si Si Si Si Si Si Si Si Si Si Si Si Si Si Si Si Si Si Si Si Si Si Si Si Ti Ti Ti Ti Ti Ti Ti Ti Ti Ti Ti Ti Ti Ti Ti Ti Ti Ti Ti Ti Ti Ti Ti Ti Ti Ti Ti Ti Ti Ti Ti Ti Ti Ti Ti Ti Ti Ti Nb", "lowest_form_A": [[5.22, 5.35, 0.4], [2.6, 0.58, 0.45], [0.2, 0.77, 0.92], [3.83, 3.39, 1.12], [1.33, 4.38, 25.55], [2.51, 1.89, 25.68], [2.54, 6.44, 25.9], [4.92, 1.69, 26.01], [6.6, 12.84, 0.4], [3.98, 8.06, 0.45], [1.58, 8.26, 0.92], [5.21, 10.88, 1.12], [2.71, 11.86, 25.55], [3.89, 9.37, 25.68], [3.92, 13.92, 25.9], [6.3, 9.17, 26.01], [1.4, 2.96, 0.41], [2.74, 5.87, 0.96], [4.99, 6.91, 25.63], [3.79, 4.06, 26.09], [2.78, 10.45, 0.41], [4.12, 13.36, 0.96], [6.37, 14.4, 25.63], [5.17, 11.55, 26.09], [2.57, 1.94, 2.67], [1.44, 4.5, 2.73], [3.88, 4.82, 3.24], [2.68, 7.36, 3.3], [1.41, 5.98, 4.97], [3.76, 1.02, 5.01], [1.31, 1.36, 5.52], [5.03, 3.89, 5.58], [3.74, 2.48, 7.23], [2.57, 5.03, 7.3], [5.03, 5.37, 7.77], [2.47, 0.41, 7.9], [2.58, 6.53, 9.54], [4.9, 1.54, 9.61], [2.42, 1.81, 10.17], [1.28, 4.44, 10.15], [4.91, 3.0, 11.9], [3.74, 5.61, 11.98], [3.43, 0.93, 12.21], [1.34, 5.82, 12.3], [1.05, 2.08, 14.03], [3.66, 6.93, 14.18], [6.07, 6.74, 14.61], [2.44, 4.12, 14.85], [3.69, 5.55, 16.38], [4.84, 3.01, 16.44], [2.4, 2.66, 16.93], [3.59, 0.14, 17.0], [4.86, 1.51, 18.68], [2.51, 6.47, 18.73], [4.96, 6.13, 19.21], [1.24, 3.59, 19.28], [2.51, 5.0, 20.93], [3.68, 2.46, 21.01], [1.24, 2.11, 21.51], [3.78, 7.08, 21.58], [3.67, 0.98, 23.24], [1.36, 5.95, 23.27], [3.81, 5.59, 23.77], [4.95, 3.08, 23.83], [3.95, 9.43, 2.67], [2.82, 11.98, 2.73], [5.26, 12.31, 3.24], [4.06, 14.85, 3.3], [2.79, 13.46, 4.96], [5.14, 8.51, 5.02], [2.7, 8.84, 5.52], [6.41, 11.37, 5.58], [5.13, 9.96, 7.22], [3.96, 12.51, 7.31], [6.39, 12.86, 7.81], [3.86, 7.9, 7.88], [3.96, 13.96, 9.5], [6.26, 9.0, 9.6], [3.83, 9.36, 10.09], [2.71, 11.9, 10.18], [6.3, 10.62, 11.84], [5.12, 13.15, 11.98], [5.31, 8.42, 12.19], [2.71, 13.35, 12.29], [2.46, 9.62, 14.14], [5.07, 14.43, 14.15], [7.47, 14.2, 14.67], [3.82, 11.59, 14.83], [5.09, 13.05, 16.35], [6.22, 10.49, 16.41], [3.78, 10.15, 16.93], [4.98, 7.63, 16.99], [6.24, 8.99, 18.66], [3.88, 13.96, 18.71], [6.33, 13.62, 19.22], [2.62, 11.08, 19.27], [3.89, 12.48, 20.92], [5.06, 9.94, 21.0], [2.62, 9.6, 21.5], [5.16, 14.56, 21.58], [5.05, 8.47, 23.24], [2.74, 13.44, 23.27], [5.19, 13.08, 23.77], [6.32, 10.56, 23.83], [5.13, 6.97, 2.62], [5.02, 2.37, 3.24], [2.58, 3.5, 5.0], [3.85, 6.37, 5.54], [0.04, 0.01, 7.26], [1.3, 2.88, 7.89], [5.01, 6.86, 10.15], [2.47, 3.45, 12.4], [4.86, 4.53, 14.13], [3.56, 1.65, 14.65], [1.15, 0.53, 16.3], [1.25, 5.12, 16.96], [3.68, 3.98, 18.7], [2.42, 1.12, 19.25], [6.22, 7.47, 20.97], [4.96, 4.6, 21.54], [2.51, 3.46, 23.24], [1.23, 0.61, 23.86], [6.51, 14.45, 2.63], [6.4, 9.85, 3.24], [3.97, 10.99, 4.99], [5.23, 13.85, 5.54], [1.41, 7.51, 7.28], [2.68, 10.36, 7.84], [5.12, 11.49, 9.53], [6.41, 14.37, 10.13], [2.62, 8.08, 11.96], [3.86, 10.92, 12.37], [6.25, 12.03, 14.12], [4.92, 9.12, 14.64], [2.52, 8.01, 16.36], [2.63, 12.62, 16.93], [5.06, 11.47, 18.69], [3.8, 8.6, 19.24], [7.6, 14.95, 20.98], [6.34, 12.08, 21.54], [3.89, 10.95, 23.24], [2.61, 8.09, 23.86], [3.75, 4.02, 9.56]], "top_of_the_easiest_route_A": [[5.22, 5.35, 0.4], [2.6, 0.58, 0.45], [0.2, 0.77, 0.92], [3.83, 3.39, 1.12], [1.33, 4.38, 25.55], [2.51, 1.89, 25.68], [2.54, 6.44, 25.9], [4.92, 1.69, 26.01], [6.6, 12.84, 0.4], [3.98, 8.06, 0.45], [1.58, 8.26, 0.92], [5.21, 10.88, 1.12], [2.71, 11.86, 25.55], [3.89, 9.37, 25.68], [3.92, 13.92, 25.9], [6.3, 9.17, 26.01], [1.4, 2.96, 0.41], [2.74, 5.87, 0.96], [4.99, 6.91, 25.63], [3.79, 4.06, 26.09], [2.78, 10.45, 0.41], [4.12, 13.36, 0.96], [6.37, 14.4, 25.63], [5.17, 11.55, 26.09], [2.58, 1.95, 2.66], [1.45, 4.5, 2.73], [3.89, 4.84, 3.22], [2.69, 7.37, 3.28], [1.43, 6.0, 4.95], [3.79, 1.05, 5.01], [1.35, 1.39, 5.48], [5.05, 3.9, 5.54], [3.77, 2.52, 7.22], [2.61, 5.08, 7.3], [5.06, 5.4, 7.77], [2.5, 0.48, 7.96], [2.53, 6.62, 9.53], [4.88, 1.44, 9.58], [2.45, 2.17, 10.03], [1.34, 4.48, 10.11], [4.95, 3.15, 11.73], [3.78, 5.58, 11.98], [3.92, 1.2, 12.51], [1.36, 5.88, 12.38], [0.99, 2.0, 14.02], [3.59, 6.89, 14.18], [6.04, 6.67, 14.64], [2.41, 4.05, 14.9], [3.66, 5.52, 16.4], [4.82, 2.98, 16.56], [2.32, 2.65, 17.03], [3.54, 0.06, 17.11], [4.83, 1.48, 18.73], [2.48, 6.44, 18.76], [4.93, 6.1, 19.24], [1.2, 3.57, 19.33], [2.49, 4.98, 20.96], [3.66, 2.44, 21.04], [1.22, 2.09, 21.54], [3.76, 7.06, 21.6], [3.66, 0.97, 23.26], [1.35, 5.94, 23.3], [3.8, 5.58, 23.78], [4.94, 3.07, 23.84], [3.96, 9.43, 2.65], [2.83, 11.99, 2.72], [5.27, 12.32, 3.22], [4.07, 14.86, 3.28], [2.81, 13.47, 4.92], [5.17, 8.52, 4.97], [2.72, 8.86, 5.49], [6.42, 11.41, 5.56], [5.15, 9.99, 7.18], [4.0, 12.48, 7.22], [6.44, 12.87, 7.72], [3.9, 7.9, 7.85], [3.89, 13.85, 9.25], [6.35, 8.97, 9.46], [3.9, 9.39, 10.03], [2.73, 11.87, 10.12], [6.34, 10.58, 11.77], [5.17, 12.78, 12.02], [5.42, 8.43, 12.26], [2.79, 13.3, 12.3], [2.36, 9.46, 14.08], [5.04, 14.38, 14.01], [7.4, 14.12, 14.79], [3.8, 11.48, 14.86], [5.06, 12.99, 16.35], [6.19, 10.44, 16.44], [3.75, 10.11, 16.96], [4.94, 7.58, 17.03], [6.21, 8.97, 18.7], [3.86, 13.92, 18.74], [6.3, 13.58, 19.28], [2.6, 11.07, 19.31], [3.88, 12.46, 20.94], [5.04, 9.93, 21.03], [2.6, 9.58, 21.54], [5.14, 14.54, 21.61], [5.04, 8.46, 23.26], [2.72, 13.43, 23.29], [5.18, 13.07, 23.78], [6.32, 10.55, 23.85], [5.14, 6.97, 2.61], [5.04, 2.38, 3.23], [2.61, 3.53, 4.97], [3.87, 6.4, 5.53], [0.08, 0.03, 7.18], [1.32, 2.94, 7.79], [3.79, 4.12, 9.51], [5.08, 6.88, 10.17], [2.5, 3.4, 12.41], [4.86, 4.47, 14.15], [1.11, 0.48, 16.35], [1.21, 5.09, 17.01], [3.65, 3.96, 18.76], [2.38, 1.09, 19.3], [6.2, 7.45, 20.99], [4.94, 4.58, 21.56], [2.5, 3.45, 23.26], [1.22, 0.6, 23.88], [6.52, 14.46, 2.62], [6.42, 9.86, 3.21], [3.98, 10.99, 4.96], [5.25, 13.89, 5.53], [1.46, 7.54, 7.22], [2.7, 10.37, 7.82], [5.16, 11.52, 9.5], [5.23, 14.92, 10.98], [2.76, 8.06, 11.83], [3.86, 10.78, 12.39], [6.26, 11.94, 14.15], [4.86, 9.04, 14.71], [2.48, 7.97, 16.42], [2.61, 12.6, 16.94], [5.04, 11.44, 18.71], [3.77, 8.57, 19.28], [7.58, 14.93, 21.01], [6.32, 12.06, 21.58], [3.88, 10.94, 23.26], [2.6, 8.08, 23.88], [3.47, 1.61, 14.9]]}, "notes_on_the_results": {"doubts": ["For Nb in place of Ti, with one Ti vacancy, at the boundary: in this narrow cell it can travel through its periodic image, by a closed row of displaced atoms or by leaving a part of itself behind, which is no lone defect's route. Such forms, and the hops whose proposed paths do so, were set aside. "]}, "run_times": ["search for forms and paths on the learned potential PET-MAD, 2 runs (143 atoms): 3,019 to 4,785 s each on 16 vCPUs (AMD EPYC, Intel Xeon).", "r²SCAN relaxations of forms, paths and saddles in the DFT code, 26 runs (143 atoms): 9 to 257 s each on one H100.", "force constants on the learned potential PET-MAD, from which DFT's optimiser starts, 20 runs (143 atoms): 48 to 434 s each on 8 vCPUs (AMD EPYC, AMD EPYC 9755, Intel Xeon).", "search for forms and paths on the learned potential PET-MAD, 23 runs (95 to 143 atoms): 2 to 3,328 s each on 8 vCPUs (AMD EPYC, AMD EPYC 9755, Intel Xeon).", "r²SCAN single point, with a search for lower electronic states, in the DFT code, 12 runs (143 atoms): 28 to 56 s each on one H100.", "PBEsol stresses of the perfect crystal, for its lattice, in the DFT code (6 atoms): 76 s on 16 vCPUs (AMD EPYC).", "PBEsol single point, with a search for lower electronic states, in the DFT code, 3 runs (143 atoms): 18 to 19 s each on one H100.", "RPBE stresses of the perfect crystal, for its lattice, in the DFT code (6 atoms): 59 s on 16 vCPUs (AMD EPYC).", "RPBE single point, with a search for lower electronic states, in the DFT code, 3 runs (143 atoms): 18 to 24 s each on one H100.", "r²SCAN single point, with a search for lower electronic states, in the DFT code (144 atoms): 28 s on one H200.", "PBEsol single point, with a search for lower electronic states, in the DFT code (144 atoms): 19 s on one H200.", "RPBE single point, with a search for lower electronic states, in the DFT code (144 atoms): 22 s on one H200.", "r²SCAN relaxations of forms, paths and saddles in the DFT code, 5 runs (95 atoms): 292 to 492 s each on 8 vCPUs (AMD EPYC 9755).", "r²SCAN single point, with a search for lower electronic states, in the DFT code, 6 runs (95 to 96 atoms): 278 to 750 s each on 8 vCPUs (AMD EPYC, AMD EPYC 9755).", "PBEsol single point, with a search for lower electronic states, in the DFT code, 4 runs (95 to 96 atoms): 115 to 239 s each on 8 vCPUs (AMD EPYC, AMD EPYC 9755).", "RPBE single point, with a search for lower electronic states, in the DFT code, 4 runs (95 to 96 atoms): 99 to 181 s each on 8 vCPUs (AMD EPYC, AMD EPYC 9755)."]}